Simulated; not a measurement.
{"title": "Co-reactant's ligand exchange, on α-cristobalite SiO₂(101) with 4.9 single silanols per nm²: first HfCl₄ binds at O–H and loses Cl as HCl; and in this step MeNH₂ replaces the grafted group's Cl with NHMe, releasing HCl", "sort": "co-reactant's ligand exchange", "process": "Steps of this sort occur in a co-reactant's half-cycle of atomic layer deposition. These molecules and this surface are one of many combinations that were calculated for comparison, and need not be a working process.", "equation": "O–HfCl₃* + MeNH₂ → O–HfCl₂(NHMe)* + HCl", "notation": "A star marks what is bound to the surface. The atoms before a grafted atom count the surface's hydrogens that its ligands have taken, and it may be bonded to more.", "surface": "α-cristobalite SiO₂(101) with 4.9 single silanols per nm², carrying the product of O–H* + HfCl₄ → O–HfCl₃* + HCl. Its Hf atom is bonded to one O and one OH of the face's own", "molecules": ["HfCl₄, hafnium tetrachloride", "MeNH₂, methylamine", "HCl, hydrogen chloride"], "series": [{"series": "on α-cristobalite SiO₂(101) with 4.9 single silanols per nm²: first MCl₄ binds at O–H and loses Cl as HCl; and in this step MeNH₂ replaces the grafted group's Cl with NHMe, releasing HCl", "what_changes": "the central atom M", "here": "Hf"}, {"series": "on α-cristobalite SiO₂(101) with 4.9 single silanols per nm²: first HfL₄ binds at O–H and loses L as HL; and in this step MeNH₂ replaces the grafted group's L with NHMe, releasing HL", "what_changes": "the ligand L", "here": "Cl"}, {"series": "on α-cristobalite SiO₂(101) with 4.9 single silanols per nm²: first HfCl₄ binds at O–H and loses Cl as HCl; and in this step HY replaces the grafted group's Cl with Y, releasing HCl", "what_changes": "the molecule HY", "here": "MeNH₂"}], "method": {"slab": "The slab was cut from the bulk crystal, with two sheets of tetrahedra. Its lowest layers are held at the bulk's places, and their cut bonds are capped with H. Its top was annealed with the learned potential PET-MAD-S 1.6, and r²SCAN+rVV10 then chose among several forms. The cell has r²SCAN+rVV10's own lattice constants. For this record DFT relaxed all but the 40 held atoms of the slab's 115 (HfSi₃₂H₁₅O₆₄Cl₃), in a periodic cell of 12.86 by 12.86 Å at 99° (1.63 nm²) that is 25 Å high.", "dft": "Plane-wave PAW DFT in our DFT code, with a cutoff of 540 eV (around which the plane waves fade out), the Γ point alone, Gaussian smearing of 0.01 eV and a dipole correction. Each gas is one molecule in a box, at the same cutoff. Structures were converged on r²SCAN+rVV10's own forces, to 0.03 eV/Å unless a doubt says otherwise, by our optimiser, in which a learned potential only chooses the next point. Each energy is then a single point with a search for lower electronic states, magnetic ones included. The values in HSE06-D3(BJ), rev-vdW-DF2, RPBE and ωB97M-V are such single points on r²SCAN+rVV10's structures, and not those methods' own minima or saddles. RPBE has no dispersion term, so can put a state that dispersion binds, as it does a large adsorbed molecule, far too high.", "search": "Paths were searched with the potential PET-MAD (PET-MAD-S 1.6, learned from r²SCAN without spin), with D3(BJ) added. From 8 choices of reacting atoms it relaxed 209 poses with the bonds half made, tried to climb from 32 of them to saddles, and drove the bonds from 20 other starts, and found 24 paths, repeats included. The choices were of these sorts: at the grafted Hf, with the molecule's hydrogen going straight to the Cl; at the grafted Hf, with the molecule's proton passed on by an OH bonded to one Si; at the grafted Hf, with the molecule's proton passed on by an OH bonded to one Hf and one Si. A second learned potential made 155 further searches for saddles and relaxed 200 poses of the adsorbed gas. The path that is given began as the second potential's proposal. 9 of the lowest paths were then tried in DFT. The record gives one that runs downhill from the gas if there is one, and otherwise the lowest, preferring those without side reactions. Each saddle has a negative curvature in DFT, and was followed down on both sides. A lower path, or another reaction altogether, may exist. Any barrier between the gas and the path's start wasn't searched for in DFT.", "zero_point_terms": "They are harmonic, from the vibrations of 14 atoms at and around the reacting bonds, with all the others held. Each is for r²SCAN+rVV10's own states, and needn't suit a method whose value is between others.", "warnings": "The optimiser's points go through the program's interface for dynamics, which can warn of a trajectory's energy whenever the search jumps to an unrelated structure. A real change of electronic state at a given structure shows against its single point, and is then listed as a doubt."}, "known_errors": ["This sort of step missed our check against measurements. Against 4 measured apparent activation energies, of silanes with silica's OH and of water with Al–CH₃, with zero-point terms added, r²SCAN+rVV10 was off by 0.27 eV on average (31% of their mean size), and too low in 2. On the same structures the error was 0.26 eV (30%) in HSE06-D3(BJ), 0.28 eV (33%) in rev-vdW-DF2, 0.48 eV (56%) in RPBE. Of 5 differences over 0.3 eV between those cases, r²SCAN+rVV10 had the right sign in 3, and was off by 0.45 eV (55%) on average. One reference was measured in supercritical CO₂, and one is our slope through two measured rates. No barrier of a metal precursor, or on a nitride, was checked. As a rough test of energies, one molecule's ligand exchanges in r²SCAN+rVV10 released this share of a whole cycle's measured heat, which includes the film's condensation: 72% for Al₂O₃.", "In 97 random steps of this kind, searched with one potential, a second search with twice the tries found a path more than 0.1 eV lower, or one with no barrier, in 16, where barriers averaged 0.9 eV. Three slower ones hadn't ended, and neither search can find a mechanism that wasn't among its routes.", "On our structures, mostly of non-metals, VASP's single points repeated 133 of r²SCAN+rVV10's barriers to 0.008 eV on average (1% of their mean size), and 159 reaction energies to 0.012 eV (1%). A finer k-mesh moved such values by under 0.01 eV on average (under 1%), and by 0.17 eV at most.", "Energies are electronic ones, extrapolated to no smearing, with no zero-point, thermal or entropy terms and no spin–orbit coupling. They hold for this slab and coverage, and the slab's size wasn't varied for this case."], "doubts": ["Some of these results are doubtful; see the notes after them."], "reacting_bonds": {"site_and_mechanism": "at the grafted Hf, with the molecule's hydrogen going straight to the Cl", "bonds_to_form": ["H121–Cl114", "Hf112–N117"], "bonds_to_break": ["N117–H121"], "bonds_free_to_break_or_stay": ["Hf112–Cl114"]}, "outcome": "One saddle was found on the path. The path's largest rise is from the adsorbed complex to the products apart.", "values": [{"quantity": "barrier", "definition": "The energy of the saddle less that of the adsorbed complex. The path itself starts 0.08 eV above the latter, and no barrier between those two was calculated.", "eV": {"r²SCAN+rVV10": 2.04, "HSE06-D3(BJ)": 1.97, "rev-vdW-DF2": 1.9, "RPBE": 1.6, "ωB97M-V": 2.06}, "agreement": "The slab's 4 methods with dispersion span 0.16 eV, or 8% of r²SCAN+rVV10's value.", "zero_point_term_to_add_eV": {"r²SCAN+rVV10": -0.2}}, {"quantity": "saddle's energy from the gas", "definition": "The energy of the saddle less that of the reactants apart. It's negative where the saddle lies below the gas's level.", "eV": {"r²SCAN+rVV10": 0.68, "HSE06-D3(BJ)": 0.64, "rev-vdW-DF2": 0.63, "RPBE": 0.9, "ωB97M-V": 0.68}, "agreement": "The slab's 4 methods with dispersion agree on the sign, and span 0.05 eV, or 7% of r²SCAN+rVV10's value. RPBE, without dispersion, has the same sign as r²SCAN+rVV10.", "zero_point_term_to_add_eV": {"r²SCAN+rVV10": -0.1}}, {"quantity": "reverse barrier", "definition": "The energy of the saddle less that of the path's end.", "eV": {"r²SCAN+rVV10": 0.11, "HSE06-D3(BJ)": 0.1, "rev-vdW-DF2": 0.11, "RPBE": 0.03, "ωB97M-V": 0.09}, "agreement": "The slab's 4 methods with dispersion span 0.02 eV, or 18% of r²SCAN+rVV10's value.", "zero_point_term_to_add_eV": {"r²SCAN+rVV10": -0.02}}, {"quantity": "largest rise", "definition": "Each method's own largest rise from one state to a later one, between the reactants and the products, among the states that it calculated. In r²SCAN+rVV10 it's from the adsorbed complex to the products apart.", "eV": {"r²SCAN+rVV10": 2.25, "HSE06-D3(BJ)": 2.21, "rev-vdW-DF2": 2.07, "RPBE": 1.6, "ωB97M-V": 2.25}, "agreement": "The slab's 4 methods with dispersion span 0.18 eV, or 8% of r²SCAN+rVV10's value.", "zero_point_term_to_add_eV": {"r²SCAN+rVV10": -0.24}}, {"quantity": "adsorption energy", "definition": "The energy of the adsorbed complex less that of the reactants apart. It's negative where the gas binds, before it reacts. Only places near the reacting sites were searched.", "eV": {"r²SCAN+rVV10": -1.36, "HSE06-D3(BJ)": -1.33, "rev-vdW-DF2": -1.26, "RPBE": -0.69, "ωB97M-V": -1.38}, "agreement": "The slab's 4 methods with dispersion agree on the sign, and span 0.12 eV, or 9% of r²SCAN+rVV10's value. RPBE, without dispersion, has the same sign as r²SCAN+rVV10.", "zero_point_term_to_add_eV": {"r²SCAN+rVV10": 0.1}}, {"quantity": "reaction energy", "definition": "The energy of the products apart less that of the reactants apart. It's negative where the step releases energy. The surface after was relaxed from this path's end, and may not be in its lowest form.", "eV": {"r²SCAN+rVV10": 0.9, "HSE06-D3(BJ)": 0.88, "rev-vdW-DF2": 0.81, "RPBE": 0.82, "ωB97M-V": 0.87}, "agreement": "The slab's 4 methods with dispersion agree on the sign, and span 0.09 eV, or 10% of r²SCAN+rVV10's value. RPBE, without dispersion, has the same sign as r²SCAN+rVV10.", "zero_point_term_to_add_eV": {"r²SCAN+rVV10": -0.14}}, {"quantity": "reaction energy to the lowest product found", "definition": "The same equation's energy, to the lowest product of a separate search over sites and conformers, which a learned potential proposed and DFT relaxed. No path to that product was calculated. This case's series take this value. Its route or site, before it relaxed: at the grafted Hf, with the molecule's proton passed on by an OH bonded to one Si. In it O105 is bonded to H121 and Si82; Hf112 is bonded to O98, N117, Cl113, O104 and Cl114; N117 is bonded to H122, C116 and Hf112; H121 is bonded to O105. It's the lower of the two in r²SCAN+rVV10, but in RPBE the product of the plain reaction energy lies lower.", "eV": {"r²SCAN+rVV10": 0.77, "HSE06-D3(BJ)": 0.77, "rev-vdW-DF2": 0.72, "RPBE": 0.9, "ωB97M-V": 0.76}, "agreement": "The slab's 4 methods with dispersion agree on the sign, and span 0.05 eV, or 6% of r²SCAN+rVV10's value. RPBE, without dispersion, has the same sign as r²SCAN+rVV10."}, {"quantity": "reaction energy before anything leaves", "definition": "The energy of the path's end less that of the reactants apart.", "eV": {"r²SCAN+rVV10": 0.57, "HSE06-D3(BJ)": 0.54, "rev-vdW-DF2": 0.53, "RPBE": 0.87, "ωB97M-V": 0.59}, "agreement": "The slab's 4 methods with dispersion agree on the sign, and span 0.06 eV, or 11% of r²SCAN+rVV10's value. RPBE, without dispersion, has the same sign as r²SCAN+rVV10.", "zero_point_term_to_add_eV": {"r²SCAN+rVV10": -0.08}}, {"quantity": "desorption energy of what leaves", "definition": "The energy of the products apart less that of the path's end. It includes the surface's relaxation afterwards, and no barrier to it was searched for.", "eV": {"r²SCAN+rVV10": 0.32, "HSE06-D3(BJ)": 0.34, "rev-vdW-DF2": 0.28, "RPBE": -0.04, "ωB97M-V": 0.29}, "agreement": "The slab's 4 methods with dispersion agree on the sign, and span 0.06 eV, or 19% of r²SCAN+rVV10's value. RPBE, without dispersion, has the opposite sign to r²SCAN+rVV10.", "zero_point_term_to_add_eV": {"r²SCAN+rVV10": -0.05}}], "rate_constants": {"about": "log₁₀ of rates in s⁻¹ over one saddle at one site, by harmonic transition-state theory. Each takes its method's energies, and r²SCAN+rVV10's quantum vibrations of the atoms that the zero-point terms cover, with those under 50 cm⁻¹ raised to that. The spread is that of the methods with dispersion. It isn't the whole error, since tunnelling, other paths, anharmonic motion and the other atoms' entropy are left out. None is given where a barrier is too low for the theory, or from a molecule that the method binds by under 3kT. They haven't been checked against measurements, and aren't rates of growth or etching.", "tables": [{"of": "From the gas over the saddle. It's for a free site and an ideal gas at 1 Torr, and holds while adsorbed molecules mostly desorb again. None is given where they would mostly fill the site. The products lie above this saddle, so the whole step can be far slower.", "rates": [{"celsius": 300, "log10_per_second": {"r²SCAN+rVV10": -2.8, "HSE06-D3(BJ)": -2.4, "rev-vdW-DF2": -2.4, "RPBE": -4.7, "ωB97M-V": -2.8}, "spread_in_decades": 0.4}, {"celsius": 400, "log10_per_second": {"r²SCAN+rVV10": -1.9, "HSE06-D3(BJ)": -1.6, "rev-vdW-DF2": -1.5, "RPBE": -3.5, "ωB97M-V": -1.9}, "spread_in_decades": 0.4}]}, {"of": "From the adsorbed complex over the saddle. The molecule can desorb instead, so this doesn't rank gases by how readily they react. The products lie above this saddle, so the whole step can be far slower.", "rates": [{"celsius": 100, "log10_per_second": {"r²SCAN+rVV10": -11.0, "HSE06-D3(BJ)": -10.0, "rev-vdW-DF2": -9.1, "RPBE": -5.0, "ωB97M-V": -11.2}, "spread_in_decades": 2.1}, {"celsius": 200, "log10_per_second": {"r²SCAN+rVV10": -5.6, "HSE06-D3(BJ)": -4.8, "rev-vdW-DF2": -4.0, "RPBE": -0.8, "ωB97M-V": -5.7}, "spread_in_decades": 1.7}, {"celsius": 300, "log10_per_second": {"r²SCAN+rVV10": -2.0, "HSE06-D3(BJ)": -1.3, "rev-vdW-DF2": -0.7, "RPBE": 1.9, "ωB97M-V": -2.1}, "spread_in_decades": 1.4}, {"celsius": 400, "log10_per_second": {"r²SCAN+rVV10": 0.5, "HSE06-D3(BJ)": 1.1, "rev-vdW-DF2": 1.6, "RPBE": 3.9, "ωB97M-V": 0.4}, "spread_in_decades": 1.2}]}, {"of": "Backwards from the path's end over the saddle. The molecule can desorb instead, so this doesn't rank gases by how readily they react.", "rates": [{"celsius": 100, "log10_per_second": {"r²SCAN+rVV10": 11.5, "HSE06-D3(BJ)": 11.6, "rev-vdW-DF2": 11.5, "RPBE": null, "ωB97M-V": 11.7}, "spread_in_decades": 0.2}, {"celsius": 200, "log10_per_second": {"r²SCAN+rVV10": 11.8, "HSE06-D3(BJ)": 11.9, "rev-vdW-DF2": 11.8, "RPBE": null, "ωB97M-V": 12.0}, "spread_in_decades": 0.2}, {"celsius": 300, "log10_per_second": {"r²SCAN+rVV10": 12.0, "HSE06-D3(BJ)": 12.1, "rev-vdW-DF2": 12.0, "RPBE": null, "ωB97M-V": null}}, {"celsius": 400, "log10_per_second": {"r²SCAN+rVV10": 12.2, "HSE06-D3(BJ)": null, "rev-vdW-DF2": 12.2, "RPBE": null, "ωB97M-V": null}}]}]}, "states": {"about": "All of these are r²SCAN+rVV10's, unless a key names another method. An atom's number is its place in the cell, and a bonded neighbour is any atom within about 1.3 times the sum of the covalent radii, which at a saddle can be a mere contact. Energies count from the surface before the step, with any arriving gas far away. An imaginary wavenumber is from DFT's curvature along a direction that the optimiser's model gave, so its size is a lower limit. Stiff vibrations are the harmonic ones above 1300 cm⁻¹, of the atoms around the reacting bonds alone. A slab's gap and edges are those of the whole thin slab at its k-points, surface states and underside included, so they aren't the material's own. Where a molecule has no bound empty level, its LUMO is a state of its box. The dipole is the whole cell's, and is positive where its positive end is on top.", "in_order": [{"state": "the surface before the step", "is": "a minimum", "lengths_Å": {"Hf112–Cl114": 2.36}, "stiff_vibrations_per_cm": [3567], "bonded_neighbours_Å": {"Hf112": "O98 1.92, O104 2.35, Cl113 2.33, Cl114 2.36, Cl115 2.38", "Cl114": "Hf112 2.36"}, "bader_charges_e": {"Hf112": 2.55, "Cl114": -0.65}, "gap_eV": {"r²SCAN+rVV10": 5.37, "HSE06-D3(BJ)": 6.35}, "band_edges_from_the_vacuum_eV": {"r²SCAN+rVV10": {"highest_filled": -8.23, "lowest_empty": -2.86}, "HSE06-D3(BJ)": {"highest_filled": -8.85, "lowest_empty": -2.5}}, "dipole_e_Å": -0.46}, {"state": "the arriving gas", "is": "a molecule of CH₅N", "lengths_Å": {"N117–H121": 1.01}, "bonded_neighbours_Å": {"N117": "H122 1.01, H121 1.01, C116 1.46", "H121": "N117 1.01"}, "bader_charges_e": {"N117": -1.03, "H121": 0.34}, "homo_lumo_gap_eV": {"r²SCAN+rVV10": 5.53, "HSE06-D3(BJ)": 6.02}}, {"state": "the adsorbed complex", "is": "a minimum off the path, the lowest that was found with the gas whole, which may lie at another site", "energy_eV": -1.36, "lengths_Å": {"N117–H121": 1.02, "N117–Hf112": 2.33, "H122–Hf112": 2.79}, "bonded_neighbours_Å": {"Hf112": "O98 1.98, O104 2.40, N117 2.33, Cl113 2.34, Cl115 2.42, Cl114 2.44", "N117": "H122 1.02, H121 1.02, C116 1.48, Hf112 2.33", "H121": "N117 1.02", "H122": "N117 1.02"}, "bader_charges_e": {"Hf112": 2.59, "N117": -1.16, "H121": 0.44, "H122": 0.38, "sum over the atoms from the gas": 0.1}, "gap_eV": {"r²SCAN+rVV10": 5.31, "HSE06-D3(BJ)": 6.33}, "dipole_e_Å": -0.56}, {"state": "the path's start", "is": "a minimum", "energy_eV": -1.28, "lengths_Å": {"H121–Cl114": 2.63, "Hf112–N117": 2.39, "N117–H121": 1.02, "Hf112–Cl114": 2.45}}, {"state": "the saddle", "is": "a saddle", "energy_eV": 0.68, "lengths_Å": {"H121–Cl114": 1.29, "Hf112–N117": 2.01, "N117–H121": 2.85, "Hf112–Cl114": 5.14}, "angles_deg": {"N117–H121–Cl114": 122, "Hf112–Cl114–H121": 23, "H121–N117–Hf112": 109, "Cl114–Hf112–N117": 36}, "imaginary_wavenumber_per_cm": 58, "bonded_neighbours_Å": {"Hf112": "O98 1.94, O104 2.40, N117 2.01, Cl113 2.34, Cl115 2.41", "Cl114": "H121 1.29", "N117": "H122 1.02, C116 1.46, Hf112 2.01", "H121": "Cl114 1.29"}, "bader_charges_e": {"Hf112": 2.54, "Cl114": -0.3, "N117": -1.32, "H121": 0.32}, "gap_eV": {"r²SCAN+rVV10": 4.34, "HSE06-D3(BJ)": 5.34}, "dipole_e_Å": -0.21}, {"state": "the path's end", "is": "a minimum", "energy_eV": 0.57, "lengths_Å": {"H121–Cl114": 1.3, "Hf112–N117": 2.0, "N117–H121": 4.44, "Hf112–Cl114": 5.66}, "bonded_neighbours_Å": {"Hf112": "O98 1.95, O104 2.40, N117 2.00, Cl113 2.34, Cl115 2.42", "Cl114": "H121 1.30", "N117": "H122 1.02, C116 1.46, Hf112 2.00", "H121": "Cl114 1.30"}, "bader_charges_e": {"Hf112": 2.54, "Cl114": -0.36, "N117": -1.31, "H121": 0.36}, "gap_eV": {"r²SCAN+rVV10": 4.26, "HSE06-D3(BJ)": 5.26}, "dipole_e_Å": -0.35}, {"state": "the surface after the step", "is": "a minimum", "lengths_Å": {"Hf112–N117": 2.0}, "bonded_neighbours_Å": {"Hf112": "O98 1.94, O104 2.40, N117 2.00, Cl113 2.34, Cl115 2.42", "N117": "H122 1.02, C116 1.46, Hf112 2.00"}, "bader_charges_e": {"Hf112": 2.54, "N117": -1.32}, "gap_eV": {"r²SCAN+rVV10": 4.26, "HSE06-D3(BJ)": 5.24}, "band_edges_from_the_vacuum_eV": {"r²SCAN+rVV10": {"highest_filled": -6.33, "lowest_empty": -2.07}, "HSE06-D3(BJ)": {"highest_filled": -6.98, "lowest_empty": -1.74}}, "dipole_e_Å": -0.31}, {"state": "the leaving gas", "is": "a molecule of HCl", "lengths_Å": {"H121–Cl114": 1.28}, "stiff_vibrations_per_cm": [2972], "bonded_neighbours_Å": {"Cl114": "H121 1.28", "H121": "Cl114 1.28"}, "bader_charges_e": {"Cl114": -0.29, "H121": 0.29}, "homo_lumo_gap_eV": {"r²SCAN+rVV10": 7.77, "HSE06-D3(BJ)": 8.29}}]}, "structures": {"about": "Positions in Å of the reacting groups and the atoms that hold them, with the vacuum along +z. The slab is periodic in its plane, so two bonded atoms may be printed a cell apart. The minima and saddles are r²SCAN+rVV10's.", "the path's start": "O98 1.64 11.26 13.85; O104 4.68 11.27 14.07; Hf112 2.77 11.42 15.43; Cl113 1.18 11.73 17.12; Cl114 2.93 8.99 15.70; Cl115 3.49 13.74 15.42; C116 4.75 12.26 18.08; N117 4.49 11.20 17.08; H118 5.45 11.92 18.84; H119 5.15 13.13 17.58; H120 3.80 12.53 18.55; H121 4.23 10.34 17.56; H122 5.36 10.98 16.59", "the saddle": "O98 1.70 11.18 13.82; O104 4.68 11.63 14.17; Hf112 2.67 11.50 15.47; Cl113 0.90 11.36 17.00; Cl114 2.84 6.37 15.68; Cl115 3.33 13.75 16.02; C116 3.92 9.47 17.52; N117 3.73 9.94 16.15; H118 3.56 8.45 17.66; H119 4.97 9.51 17.81; H120 3.36 10.11 18.21; H121 2.30 7.54 15.59; H122 4.24 9.36 15.49", "the path's end": "O98 1.70 11.21 13.80; O104 4.68 11.65 14.18; Hf112 2.65 11.56 15.46; Cl113 0.87 11.47 16.98; Cl114 2.87 5.91 15.29; Cl115 3.37 13.81 16.00; C116 3.70 9.34 17.45; N117 3.71 10.01 16.16; H118 3.21 8.36 17.40; H119 4.72 9.19 17.83; H120 3.16 9.94 18.18; H121 2.03 6.31 14.38; H122 4.20 9.45 15.46"}, "notes_on_the_results": {"doubts": ["Another proposed path, which might be lower, came to nothing in DFT. It reacted in another way first.", "At the saddle none of the step's own bonds is clearly forming or breaking: each is either well beyond a bond's length or little changed by the unstable mode, in which H121 moves most. So it's either a very loose saddle or that of another motion on the way, such as a group's turning. Values that rest on it are this path's, and a better path may lie lower."]}, "run_times": ["search for the lowest product with the learned potential PET-MAD and D3(BJ), 2 runs (117 to 122 atoms): 553 to 749 s each on 16 vCPUs (AMD EPYC).", "first guesses at the step's saddles with the learned potential PET-MAD and D3(BJ), 2 runs (117 to 122 atoms): 359 to 364 s each on 16 vCPUs (AMD EPYC).", "relaxations with a learned potential, and not DFT, 3 runs (115 to 122 atoms): 42 to 63 s each on one shared H100.", "checks of the proposed structures with the learned potential PET-MAD and D3(BJ), 3 runs (117 to 122 atoms): 29 to 398 s each on 8 vCPUs (AMD EPYC, Intel Xeon).", "r²SCAN+rVV10 relaxation in our DFT code, with the learned potential PET-MAD choosing the steps, 15 runs (112 to 122 atoms): 25 to 145 s each on 16 vCPUs (AMD EPYC, AMD EPYC 9755, Intel Xeon).", "r²SCAN+rVV10 single point in our DFT code, with a search for lower electronic states, 18 runs (112 to 122 atoms): 40 to 275 s each on 16 vCPUs (AMD EPYC, AMD EPYC 9755, Intel Xeon).", "r²SCAN+rVV10 relaxation of a molecule in our DFT code, with the learned potential PET-MAD choosing the steps, 3 runs (2 to 7 atoms): 17 to 53 s each on 8 vCPUs (AMD EPYC, Intel Xeon).", "r²SCAN+rVV10 single point of a molecule in our DFT code, with a search for lower electronic states, 3 runs (2 to 7 atoms): 30 to 45 s each on 8 vCPUs (AMD EPYC, Intel Xeon).", "search for the step's paths with the learned potential PET-MAD and D3(BJ) (122 atoms): 5,611 s on 16 vCPUs (AMD EPYC).", "searches for saddles and their ends with a learned potential, and not DFT, 3 runs (122 atoms): 30 to 621 s each on one shared H100.", "turning groups about their bonds, with no energies: 2 s on 4 vCPUs (AMD EPYC).", "r²SCAN+rVV10 search for saddles and their ends in our DFT code, with the learned potential PET-MAD choosing the steps (122 atoms): 7,569 s on 16 vCPUs (Intel Xeon).", "rev-vdW-DF2 single point in our DFT code, with a search for lower electronic states, 2 runs (115 to 120 atoms): 59 to 107 s each on 16 vCPUs (Intel Xeon).", "RPBE single point in our DFT code, with a search for lower electronic states, 2 runs (115 to 120 atoms): 51 to 58 s each on 16 vCPUs (AMD EPYC, Intel Xeon).", "HSE06-D3(BJ) single point in our DFT code, with a search for lower electronic states (120 atoms): 184 s on 16 vCPUs (AMD EPYC).", "ωB97M-V single point in our DFT code, with a search for lower electronic states (120 atoms): 3,840 s on 16 vCPUs (Intel Xeon).", "rev-vdW-DF2 single point of a molecule in our DFT code, with a search for lower electronic states, 2 runs (2 to 7 atoms): 14 to 29 s each on 8 vCPUs (AMD EPYC, Intel Xeon).", "RPBE single point of a molecule in our DFT code, with a search for lower electronic states, 2 runs (2 to 7 atoms): 7 to 12 s each on 8 vCPUs (Intel Xeon).", "HSE06-D3(BJ) single point of a molecule in our DFT code, with a search for lower electronic states, 2 runs (2 to 7 atoms): 15 to 26 s each on 8 vCPUs (AMD EPYC, Intel Xeon).", "ωB97M-V single point of a molecule in our DFT code, with a search for lower electronic states, 2 runs (2 to 7 atoms): 44 to 71 s each on 8 vCPUs (AMD EPYC, Intel Xeon).", "HSE06-D3(BJ) single point in our DFT code, with a search for lower electronic states (115 atoms): 14 s on one H200.", "ωB97M-V single point in our DFT code, with a search for lower electronic states (115 atoms): 35 s on one H200.", "rev-vdW-DF2 single points on 4 structures in our DFT code, with a search for lower electronic states (122 atoms): 218 s on 16 vCPUs (AMD EPYC).", "RPBE single points on 4 structures in our DFT code, with a search for lower electronic states (122 atoms): 294 s on 16 vCPUs (Intel Xeon).", "HSE06-D3(BJ) single points on 4 structures in our DFT code, with a search for lower electronic states (122 atoms): 1,461 s on 16 vCPUs (Intel Xeon).", "ωB97M-V single points on 4 structures in our DFT code, with a search for lower electronic states (122 atoms): 2,374 s on 16 vCPUs (AMD EPYC).", "r²SCAN+rVV10 force constants by finite differences in our DFT code, 5 runs (115 to 122 atoms): 361 to 1,706 s each on 16 vCPUs (AMD EPYC, Intel Xeon).", "r²SCAN+rVV10 force constants by finite differences in our DFT code, 2 runs (2 to 7 atoms): 36 to 225 s each on 8 vCPUs (AMD EPYC 9755, Intel Xeon)."]}